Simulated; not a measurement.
{"guest": "H", "face": "Rh(100)", "about": "H on the face and between the atoms under it. That bears on whether it gathers at the face of a growing film of Rh, or is buried in it.", "coverage": "9 H atoms in the cell, or 15.5 on each nm². One goes under the face while the others stay on their sites.", "method": "Plane-wave PAW DFT in VASP 6.6.1, with its usual datasets at 450 eV. rev-vdW-DF2 made the structures, from the proposals of the learned potential PET-MAD. RPBE, BEEF-vdW and r²SCAN+rVV10 are single points on those, with all lengths scaled to each one's own lattice. The face is an ideal one, in a small cell with no other defect, and energies are electronic unless they say otherwise. The slab is Rh48, 9.4 Å thick with its lowest 16 atoms held, in a cell of 0.58 nm² by 23 Å. Its k-mesh is 3×3 for structures and 5×5 for energies, which are extrapolated from a Gaussian smearing of 0.2 eV, and have a dipole correction. The slab's runs have no spin, and each state was tested for a magnet from one start in rev-vdW-DF2. Against rev-vdW-DF2's, lengths are +1.2% in RPBE, +1.2% in BEEF-vdW, -0.3% in r²SCAN+rVV10. A depth is measured from the surface that a ball of radius 4 Å traces as it rolls over the film's nuclei. An atom is on the face where that is negative, shallow down to 2.15 Å, and deep from there to 4.3 Å.", "search": "PET-MAD relaxed 64 layers on the lone atom's sites, and DFT 3 of them. The layer is the lowest whose atoms all stay apart and on the face. The atom that goes under is PET-MAD's most weakly bound, among those whose removal moves no other by over 0.9 Å, if there are any. PET-MAD relaxed 118 starts of that atom, on the face and under it, and found 13 minima that leave the other atoms on their sites. DFT relaxed the lowest few of each zone. A zone's state is the lowest that ended there. Any structure in which whole planes of the film had slid was set aside, even if lower, since these values are for the unfaulted film. PET-MAD then tried 22 bands between near minima, and 48 pushes of the atom. A top is the highest saddle that DFT converged on the lowest route that was found between two states, and was followed down on both sides. A route may begin at any site on the face whose depth is less than −0.8 Å, since moves along the face are taken to be easier. A lower state or route may exist, and a hop this near the face needn't have the bulk's barrier.", "known_errors": ["Our check against measurements, mostly quoted ones, had only lone atoms in pure metals, with no halogen and only two on a lattice site. It added the interstitials' zero-point energies. For the deepest H's energy against the enthalpy of solution in the bulk, in 14 cases (H), rev-vdW-DF2 was off by a mean 0.11 eV (24% of their mean size), and by 21% in the changes between them, which met our mark. The first figure is 42% in RPBE, 52% in BEEF-vdW and 23% in r²SCAN+rVV10. For the face's state against the deepest, beside the enthalpy of segregation, in 15 cases (C, S, Si and H), rev-vdW-DF2 was off by a mean 0.29 eV (23% of their mean size), and by 56% in the changes between them, which missed our mark. The first figure is 25% in RPBE, 25% in BEEF-vdW and 30% in r²SCAN+rVV10. Those on a lattice site were off by 0.70 eV (50%) and 0.75 eV (79%), against measurements that we had marked beforehand as weak.", "For the barriers against measured ones, most of which are of diffusion in the bulk and were set beside the inner hop's, in 15 cases (C, H, N and O), rev-vdW-DF2 was off by a mean 0.24 eV (18% of their mean size), and by 34% in the changes between them, which missed our mark. The first figure is 17% in RPBE, 19% in BEEF-vdW and 19% in r²SCAN+rVV10.", "In random samples, the differences between a case's states and tops moved by a mean 0.01 eV (1% of their mean size) and at most 0.10 eV, in 174 cases, with two more k-points each way in rev-vdW-DF2. Lone atoms' formation energies then moved by a mean 0.01 eV (1% of their mean size) and at most 0.14 eV, in 171 cases. The Bader charges' grid wasn't tested.", "Our DFT code, a second code with its own datasets, differed on the energies between states and tops by a mean 0.02 eV (1% of their mean size) and at most 0.14 eV, in 122 cases, and in r²SCAN+rVV10 by a mean 0.02 eV (1% of their mean size) and at most 0.15 eV, in 122 cases. It didn't repeat the formation energies.", "On lattice sites, a larger slab moved those differences in rev-vdW-DF2 by a mean 0.11 eV (13% of their mean size) and at most 0.53 eV, in 18 cases, and the formation energies by a mean 0.09 eV (5% of their mean size) and at most 0.59 eV, in 20 cases.", "Between the atoms, a larger slab moved those differences in rev-vdW-DF2 by a mean 0.08 eV (4% of their mean size) and at most 0.37 eV, in 9 cases, and the formation energies by a mean 0.05 eV (4% of their mean size) and at most 0.20 eV, in 9 cases.", "With three times the starts, on the same potential, 1 of 119 states and 1 of 15 tops were new or over 0.05 eV lower."], "states": {"on the face": {"mean_formation_energy_eV": {"from": "½ H2, in the gas", "rev-vdW-DF2": -0.48, "RPBE": -0.32, "BEEF-vdW": -0.25, "r²SCAN+rVV10": -0.58, "range": "0.33 eV, 81% of their mean size", "signs": "agree"}, "in_rev-vdW-DF2": {"depth_Å": -1.28, "height_over_the_clean_face's_outermost_atoms_Å": 1.15, "nearest_neighbours_Å": {"Rh": [1.73, 1.73], "H": [2.07, 2.07, 2.07, 2.07]}, "nearest_other_guest_Å": 2.07, "bader_charge_e": -0.04, "largest_move_of_a_film_atom_Å": 0.1, "strain_energy_of_the_film_without_its_guests_on_the_structures_mesh_eV": 0.11, "wavenumbers_cm-1": "533 1084 1330", "it_and_its_neighbours_Å": "H 0.00 0.00 1.15; Rh -0.97 -0.97 0.10; Rh 0.97 0.97 0.10; H -0.13 -2.06 1.16; H 2.06 0.14 1.16; H 0.13 2.07 1.16; H -2.07 -0.13 1.16; H -1.94 3.78 1.17; H 1.94 -3.78 1.17; H -3.78 1.94 1.17; H 3.78 -1.94 1.17"}}, "shallow": {"energy_over_that_on_the_face_eV": {"rev-vdW-DF2": 0.65, "RPBE": 0.58, "BEEF-vdW": 0.53, "r²SCAN+rVV10": 0.68, "range": "0.15 eV, 25% of their mean size", "signs": "agree"}, "in_rev-vdW-DF2": {"depth_Å": 1.77, "height_over_the_clean_face's_outermost_atoms_Å": -1.81, "nearest_neighbours_Å": {"Rh": [1.93, 1.93, 1.94, 1.94, 1.94, 1.95]}, "nearest_other_guest_Å": 3.32, "bader_charge_e": -0.05, "largest_move_of_a_film_atom_Å": 0.12, "strain_energy_of_the_film_without_its_guests_on_the_structures_mesh_eV": 0.18, "wavenumbers_cm-1": "589 608 642", "it_and_its_neighbours_Å": "H 0.00 0.00 -1.81; Rh 0.01 0.00 0.12; Rh -1.93 0.00 -1.81; Rh 0.01 -1.94 -1.81; Rh 0.00 1.94 -1.81; Rh 1.94 0.00 -1.81; Rh 0.01 0.00 -3.76; H -0.96 -2.86 1.20; H 0.97 2.86 1.20; H -0.96 0.97 1.21; H 2.86 -2.86 1.19; H 2.86 0.96 1.20; H 0.97 -0.97 1.21; H -2.85 -0.96 1.20; H -2.85 2.86 1.19"}}, "deep": {"energy_over_that_on_the_face_eV": {"rev-vdW-DF2": 0.57, "RPBE": 0.5, "BEEF-vdW": 0.46, "r²SCAN+rVV10": 0.59, "range": "0.13 eV, 25% of their mean size", "signs": "agree"}, "in_rev-vdW-DF2": {"depth_Å": 3.36, "height_over_the_clean_face's_outermost_atoms_Å": -3.74, "nearest_neighbours_Å": {"Rh": [1.94, 1.94, 1.94, 1.95, 1.95, 1.97]}, "nearest_other_guest_Å": 5.11, "bader_charge_e": -0.06, "largest_move_of_a_film_atom_Å": 0.06, "strain_energy_of_the_film_without_its_guests_on_the_structures_mesh_eV": 0.12, "wavenumbers_cm-1": "604 630 638", "it_and_its_neighbours_Å": "H 0.00 0.00 -3.74; Rh -1.94 0.01 -3.72; Rh 0.01 -1.94 -3.72; Rh 0.00 0.00 -5.68; Rh 0.00 1.95 -3.72; Rh 1.95 0.00 -3.72; Rh 0.00 0.00 -1.77; H -0.95 2.86 1.20; H 0.96 0.96 1.20; H -0.95 -0.95 1.20; H 2.86 2.86 1.20; H 2.86 -0.95 1.20; H 0.95 -2.85 1.20; H -2.86 -2.85 1.20; H -2.86 0.95 1.20"}}}, "barriers": {"rates": "By transition-state theory for one atom, at kT/h over the highest in free energy of the top and the two states, with no tunnelling or count of equivalent paths. Only that atom vibrates, harmonically and as in rev-vdW-DF2, with modes under 50 cm⁻¹ raised to that. At a top it has the two modes across its own motion.", "°C": [200, 300, 400], "from the face to the shallow state": {"route": "PET-MAD's route has 2 saddles, of which DFT tried the highest 2.", "inward": {"barrier_eV": {"rev-vdW-DF2": 0.89, "RPBE": 0.79, "BEEF-vdW": 0.74, "r²SCAN+rVV10": 0.91, "range": "0.17 eV, 20% of their mean size"}, "rev-vdW-DF2_zero_point_change_to_the_top_eV": -0.01, "rev-vdW-DF2_prefactor_at_300_°C_per_s": "8.5e+12", "log10_rate_constant_per_s": {"rev-vdW-DF2": [3.5, 5.2, 6.3], "RPBE": [4.6, 6.1, 7.1], "BEEF-vdW": [5.1, 6.5, 7.5], "r²SCAN+rVV10": [3.3, 5.0, 6.2], "range": [1.8, 1.5, 1.3]}}, "outward": {"barrier_eV": {"rev-vdW-DF2": 0.24, "RPBE": 0.21, "BEEF-vdW": 0.21, "r²SCAN+rVV10": 0.23, "range": "0.03 eV, 13% of their mean size"}, "rev-vdW-DF2_zero_point_change_to_the_top_eV": 0.06, "rev-vdW-DF2_prefactor_at_300_°C_per_s": "6.2e+12", "log10_rate_constant_per_s": {"rev-vdW-DF2": [9.6, 10.1, 10.5], "RPBE": [9.9, 10.4, 10.7], "BEEF-vdW": [9.9, 10.4, 10.8], "r²SCAN+rVV10": [9.7, 10.2, 10.6], "range": [0.3, 0.3, 0.3]}}, "top_in_rev-vdW-DF2": {"depth_Å": 0.97, "height_over_the_clean_face's_outermost_atoms_Å": -1.04, "nearest_neighbours_Å": {"Rh": [1.63, 1.75, 1.75]}, "nearest_other_guest_Å": 2.86, "bader_charge_e": -0.07, "largest_move_of_a_film_atom_Å": 0.37, "strain_energy_of_the_film_without_its_guests_on_the_structures_mesh_eV": 0.57, "wavenumbers_cm-1": "1175 1611", "it_and_its_neighbours_Å": "H 0.00 0.00 -1.04; Rh 0.62 0.62 0.34; Rh 0.54 -1.46 -1.85; Rh -1.46 0.54 -1.85; H -0.44 -2.34 1.18; H 1.49 3.39 1.19; H -0.53 1.57 1.29; H 3.38 -2.33 1.19; H 3.39 1.49 1.19; H 1.57 -0.53 1.29; H -2.34 -0.44 1.18; H -2.33 3.39 1.19"}, "minima_on_its_two_sides_in_rev-vdW-DF2": {"outer": {"is": "shallow", "depth_Å": 0.56, "eV_against_the_top_on_the_structures_mesh": -0.13}, "inner": {"is": "shallow", "depth_Å": 1.76, "eV_against_the_top_on_the_structures_mesh": -0.24}}}, "from the shallow state to the deep state": {"route": "PET-MAD's route has 2 saddles, of which DFT tried the highest 2.", "inward": {"barrier_eV": {"rev-vdW-DF2": 0.38, "RPBE": 0.35, "BEEF-vdW": 0.35, "r²SCAN+rVV10": 0.37, "range": "0.03 eV, 8% of their mean size"}, "rev-vdW-DF2_zero_point_change_to_the_top_eV": 0.08, "rev-vdW-DF2_prefactor_at_300_°C_per_s": "6.0e+12", "log10_rate_constant_per_s": {"rev-vdW-DF2": [7.9, 8.7, 9.3], "RPBE": [8.2, 9.0, 9.5], "BEEF-vdW": [8.2, 9.0, 9.5], "r²SCAN+rVV10": [8.0, 8.8, 9.4], "range": [0.3, 0.3, 0.2]}}, "outward": {"barrier_eV": {"rev-vdW-DF2": 0.46, "RPBE": 0.42, "BEEF-vdW": 0.42, "r²SCAN+rVV10": 0.46, "range": "0.04 eV, 9% of their mean size"}, "rev-vdW-DF2_zero_point_change_to_the_top_eV": 0.08, "rev-vdW-DF2_prefactor_at_300_°C_per_s": "6.1e+12", "log10_rate_constant_per_s": {"rev-vdW-DF2": [7.0, 8.0, 8.7], "RPBE": [7.4, 8.4, 9.0], "BEEF-vdW": [7.5, 8.4, 9.1], "r²SCAN+rVV10": [7.0, 8.0, 8.7], "range": [0.5, 0.4, 0.4]}}, "top_in_rev-vdW-DF2": {"depth_Å": 2.23, "height_over_the_clean_face's_outermost_atoms_Å": -2.45, "nearest_neighbours_Å": {"Rh": [1.68, 1.68, 1.68]}, "nearest_other_guest_Å": 3.99, "bader_charge_e": -0.1, "largest_move_of_a_film_atom_Å": 0.14, "strain_energy_of_the_film_without_its_guests_on_the_structures_mesh_eV": 0.38, "wavenumbers_cm-1": "1543 1605", "it_and_its_neighbours_Å": "H 0.00 0.00 -2.45; Rh -0.68 -0.68 -3.82; Rh -0.67 1.38 -1.75; Rh 1.38 -0.67 -1.75; H 0.36 2.26 1.22; H 2.26 0.35 1.22; H 0.33 -1.56 1.20; H -3.47 2.26 1.22; H -3.45 -1.57 1.22; H 2.26 -3.47 1.22; H -1.57 -3.45 1.22; H -1.56 0.32 1.20"}, "minima_on_its_two_sides_in_rev-vdW-DF2": {"outer": {"is": "shallow", "depth_Å": 1.81, "eV_against_the_top_on_the_structures_mesh": -0.37}, "inner": {"is": "deep", "depth_Å": 2.53, "eV_against_the_top_on_the_structures_mesh": -0.13}}}}, "run_times": ["rev-vdW-DF2 single points on a crystal at several volumes in VASP (1 atoms): 361 s on 16 vCPUs (AMD EPYC).", "RPBE single points on a crystal at several volumes in VASP (1 atoms): 28 s on 16 vCPUs (Intel Xeon).", "BEEF-vdW single points on a crystal at several volumes in VASP (1 atoms): 242 s on 16 vCPUs (Intel Xeon).", "r²SCAN+rVV10 single points on a crystal at several volumes in VASP (1 atoms): 82 s on 16 vCPUs (AMD EPYC).", "a search with the learned potential PET-MAD, 9 runs (48 to 57 atoms): 3 to 536 s each on 16 vCPUs (AMD EPYC, Intel Xeon).", "rev-vdW-DF2 relaxation of a slab in VASP, with the learned potential PET-MAD choosing the steps, 14 runs (48 to 57 atoms): 526 to 1,320 s each on 16 vCPUs (AMD EPYC, Intel Xeon).", "rev-vdW-DF2 single point on a slab in VASP, with Bader's charges by critic2, 10 runs (48 to 57 atoms): 801 to 1,451 s each on 16 vCPUs (AMD EPYC, Intel Xeon).", "RPBE, BEEF-vdW and r²SCAN+rVV10 single points on a slab in VASP, 6 runs (48 to 57 atoms): 3,629 to 7,508 s each on 16 vCPUs (AMD EPYC, Intel Xeon).", "rev-vdW-DF2 test for spin in VASP (48 atoms): 4,755 s on 16 vCPUs (AMD EPYC).", "rev-vdW-DF2 test for spin, force constants of a guest, and single point without it in VASP, 6 runs (57 atoms): 2,206 to 3,798 s each on 16 vCPUs (AMD EPYC, Intel Xeon).", "rev-vdW-DF2 search for a saddle in VASP, with the learned potential PET-MAD choosing the steps, 4 runs (57 atoms): 1,182 to 1,634 s each on 16 vCPUs (AMD EPYC, Intel Xeon).", "rev-vdW-DF2 relaxations from a saddle's two sides in VASP, with the learned potential PET-MAD choosing the steps, 2 runs (57 atoms): 2,191 to 3,897 s each on 16 vCPUs (Intel Xeon).", "rev-vdW-DF2 relaxation of a molecule, and its single points in four functionals, in VASP (2 atoms): 132 s on 16 vCPUs (AMD EPYC)."]}